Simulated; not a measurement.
{"formula": "Sc2CrGaC", "space_group": "P4/mmm", "property": "electric field gradients and quadrupole couplings", "method": {"name": "r²SCAN", "program": "dft", "known_error": "In our tests on 74 crystals, none a known magnet or with a U, 83 quadrupole couplings lay typically 10% from the measured ones, but small ones can be far off, and in four salts with nearly degenerate d orbitals Fe's Mössbauer splittings were mostly 1.6 to 3 times too large."}, "notes": ["The gradients are for atoms at rest. Vzz is the tensor's principal value of largest size. A coupling is the size of eQVzz/h, for the isotope's tabulated quadrupole moment Q (Stone, IAEA, INDC(NDS)-0833, 2021).", "The gradients are those of the magnetic state, whose order, uneven filling of the orbitals or slight distortion can give a site a gradient or an asymmetry that the structure's symmetry forbids. Where it makes a site's atoms differ, the largest is given. An NQR line leaves out the hyperfine field of that order, which would split it.", "The remaining notes are on the crystal's structure and ground state.", "r²SCAN puts the magnetic metals Cr, Fe and Co too low in energy beside many of their compounds, so one that has been made can seem unstable, most of all where that element is among its competing phases.", "r²SCAN can give a metal moments that are too large, or that the real one lacks, and can choose the wrong order."], "caution": "Some of these results are doubtful; see the notes after them.", "structure": {"cell": {"a": 4.458, "c": 4.021}, "sites": [["Sc", "2e", 0, 0.5, 0.5], ["Cr", "1a", 0, 0, 0], ["Ga", "1c", 0.5, 0.5, 0], ["C", "1b", 0, 0, 0.5]], "relaxed_in": "r²SCAN", "starting_structure": "a calculated one from the Alexandria database"}, "values": {"sites": {"Sc": {"Vzz_1e21_V_per_m2": -9.87, "asymmetry": 0.14, "isotope": "45Sc", "quadrupole_coupling_size_MHz": 52.5, "highest_NQR_line_MHz": 11.2}, "Cr": {"Vzz_1e21_V_per_m2": -14.5, "asymmetry": 0.0, "isotope": "53Cr", "quadrupole_coupling_size_MHz": 52.6, "highest_NQR_line_MHz": 26.3}, "Ga": {"Vzz_1e21_V_per_m2": -2.79, "asymmetry": 0.0, "Vzz_axis": "along c", "isotope": "69Ga", "quadrupole_coupling_size_MHz": 11.6, "highest_NQR_line_MHz": 5.78}, "C": {"Vzz_1e21_V_per_m2": -0.58, "asymmetry": 0.0}}}, "ground_state": {"method": "r²SCAN", "program": "dft", "energy_above_hull_meV_per_atom": 45, "magnetic_order": "antiferromagnetic"}, "notes_on_the_results": {"notes": ["By Löwdin's projections, Ga's p orbital along the axis of Vzz holds 0.95 electrons, and the two across it 0.92 each on average. These counts move charge from anions to cations, so they compare only between sites with like neighbours, and to about 0.03 electron. In our tests an imbalance of under 0.2 electron followed the gradient poorly.", "At Sc, Cr and C, a coarser mesh of k-points may change the gradient by up to a quarter, or by 0.04 × 10²¹ V/m² where it is small."]}, "run_times": {"this_property": ["r²SCAN single point with electric field gradients, 2 runs (10 atoms, spin-polarised): 21 s (1,152 k-points) and 26 s (2,366 k-points) on 16 vCPUs (AMD EPYC).", "r²SCAN single point (10 atoms, 512 k-points, spin-polarised): 30 s on 4 vCPUs (AMD EPYC).", "Together these used 15 vCPU-minutes."]}}